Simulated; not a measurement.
{"formula": "MgTiCo2", "space_group": "P4/mmm", "property": "magnetocrystalline anisotropy and orbital moments", "method": {"name": "r²SCAN with spin–orbit coupling, in the projected form, by second variation, summed by tetrahedra", "program": "dft", "known_error": "On 20 ferromagnetic metals in our tests, given their measured structures and orders, it had the measured easy direction for 16 and the anisotropy constant within a factor of two for 10, but another order can reverse its sign. r²SCAN has no unique form for spins that can tilt. On 60 random magnets with small cells, in the DFT code but with smearing, older PAW data and coarser k-meshes, the spin–orbit part in its multicollinear form, which we trust less, differed from the projected form's by a median of 21%, and had the other sign for 6. In the projected form, second variation came within 10% of self-consistent runs for 56 of the 58 of those that had both."}, "notes": ["In the calculated order, spins are opposed in all of the Co–Co pairs at 2.72 Å and in none at 3.00 Å. The real crystal's pattern can be another.", "The anisotropy is for 0 K, and includes the dipolar energy. We haven't tested the orbital moments against measurements.", "The remaining notes are on the crystal's structure and ground state.", "r²SCAN puts the magnetic metals Cr, Fe and Co too low in energy beside many of their compounds, so one that has been made can seem unstable, most of all where that element is among its competing phases.", "r²SCAN can give a metal moments that are too large, or that the real one lacks, and can choose the wrong order."], "caution": "The crystal's structure or ground state is in some doubt; see the notes after the results.", "structure": {"cell": {"a": 3.002, "c": 6.014}, "sites": [["Mg", "1a", 0, 0, 0], ["Ti", "1b", 0, 0, 0.5], ["Co", "2h", 0.5, 0.5, 0.2739]], "relaxed_in": "r²SCAN", "starting_structure": "a calculated one from the Alexandria database"}, "values": {"anisotropy_constant_MJ_per_m3": -0.63, "anisotropy_energy_meV_per_magnetic_atom": -0.11, "easy_plane_at_right_angles_to": "c", "direction_is_clear_of_the_k_point_error": true, "orbital_moments_μB": {"spins along c": {"Co": 0.039}, "spins along a": {"Co": 0.048}}}, "ground_state": {"method": "r²SCAN", "program": "dft", "energy_above_hull_meV_per_atom": 35, "magnetic_order": "antiferromagnetic"}, "notes_on_the_results": {"notes": ["Spin–orbit coupling is added to the collinear state by second variation. In r²SCAN the spin moments within atomic spheres are Co ±1.17 μB.", "The spins lie in the plane at right angles to c. Along c they cost 0.106 meV per magnetic atom more, so K = −0.63 MJ/m³, to within about 0.18 from the k-points and how they are summed.", "In meV per magnetic atom, the energy along a less that along c is made of −0.097 from spin–orbit coupling in second variation with smearing, +0.002 from removing the smearing and −0.011 from the dipolar fields between the atoms (without a sample's shape). Half the change in each element's spin–orbit energy is Mg +0.000, Ti +0.016, Co −0.111. That splits what two elements cause together equally between them, and would add up to the first part if second order were exact.", "Orbital moments are means over a site's atoms, projected on orthogonalised (Löwdin) atomic orbitals, in second variation, and positive where parallel to the atom's spin.", "The dipolar part is summed over the spin density of the run without spin–orbit coupling. It leaves out each atom's field on itself, taking an atom to be all the points that lie nearest to it. With touching spheres as the atoms, it would be −0.009 meV per magnetic atom, in place of −0.011.", "In its projected form, r²SCAN sees the spin density only along the direction that is being tested, so a tilt of the spins away from that direction has no exchange field.", "The finest k-mesh has 23,328 points. The directions' energies are summed on it by tetrahedra, which have no smearing but converge more slowly with the k-mesh. The density, the spin and orbital moments and the elements' shares have a Gaussian smearing of 0.1 eV. The PAW data and the cutoff, of 561 eV, are the defaults of the DFT code.", "The remaining notes are on the crystal's structure and ground state.", "Learned potentials relaxed some other structures of this formula and put them higher, and DFT didn't calculate them, so one may still be lower."]}, "run_times": {"this_property": ["r²SCAN single point (4 atoms, 864 k-points, spin-polarised): 12 s on 4 vCPUs (Intel Xeon).", "NumPy and SciPy, dipolar sum over the spin density: 1 s on 4 vCPUs (Intel Xeon).", "r²SCAN single point with force-theorem magnetic anisotropy, continued from the converged state, 2 runs (4 atoms, 864 k-points, spin-polarised): 79 s (6,912-point k-mesh for the non-self-consistent bands) and 2.9 min (23,328-point k-mesh for the non-self-consistent bands) on 4 vCPUs (Intel Xeon).", "Together these used 18 vCPU-minutes."]}}